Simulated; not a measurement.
{"formula": "Ti4ZnAlC2", "space_group": "P-6m2", "property": "orbital make-up of the electronic states", "method": {"name": "r²SCAN, with Löwdin's projections of the states", "program": "our DFT code", "known_error": "In our tests on 61 crystals, our DFT code and VASP agreed within 0.05 eV on a centre and 1 point on a share nine times in ten, but another choice of orbitals often changes a share by 10 to 60% of itself, and typically moves a centre by 0.1 eV, or by 0.3 for an early metal's d and 0.7 for a metal's p."}, "notes": ["Our DFT code projects the states on free atoms' orbitals, made orthogonal by Löwdin's method, and our own script averages over energy, so counts and shares are approximate.", "A shell's centre is the mean energy of the middle 80% of its filled states, over all its element's atoms, and its marks are the means around their 10% and 90% points. Its count includes its share of the bonds, so a formally empty shell has one too.", "In our tests against measurement (in arXiv:1505.05245 and arXiv:2007.11150), r²SCAN put the d states of Zn and Cd 1.6 to 3.2 eV too high.", "Energies are from the Fermi level, and states are counted down to −17 eV. A shell may have gaps between its marks, so its centre is a mean and needn't be a level. Weight in a distant band can pull a mark far out, and the centre too.", "Densities of states are of both spins, and are converged to about 5%, except beside narrow peaks and in dips. Those at the Fermi level are averaged over about 0.1 eV, so beside a steep edge they take in its tail.", "The rest of the states lies in shells that aren't named, such as most elements' outer s, or in no orbital, as between the atoms. Most metals' empty p shells aren't projected on, so their neighbours' counts and shares take in part of that weight."], "values": {"filled_shells": {"Ti 3d": {"electrons_per_atom": 2.8, "centre_eV": -2.1, "lower_mark_eV": -6.2, "upper_mark_eV": -0.3}, "Zn 3d": {"electrons_per_atom": 10.0, "centre_eV": -6.79, "lower_mark_eV": -7.0, "upper_mark_eV": -6.6}, "Al 3p": {"electrons_per_atom": 2.4, "centre_eV": -2.47, "lower_mark_eV": -6.2, "upper_mark_eV": -0.7}, "C 2p": {"electrons_per_atom": 3.4, "centre_eV": -3.37, "lower_mark_eV": -4.8, "upper_mark_eV": -2.3}}, "states_at_the_fermi_level_per_eV_per_atom": 0.5, "mean_states_per_eV_per_atom_in_ranges_from_the_fermi_level": {"−1.5 to 0 eV": 0.66, "−0.3 to 0 eV": 0.65, "0 to 0.3 eV": 0.42, "0 to 1.5 eV": 0.48}, "shares_at_the_fermi_level_percent": {"Ti 3d": 79, "Al 3p": 4, "C 2p": 3, "the rest": 13}, "states_at_the_fermi_level_per_eV_per_atom_of_its_element": {"Ti 3d": 0.78, "Zn 3d": 0.017, "Al 3p": 0.16, "C 2p": 0.062}}, "structure": {"cell": {"a": 3.048, "c": 13.689}, "sites": [["Ti", "2g", 0, 0, 0.3333], ["Ti", "2h", "1/3", "2/3", 0.165], ["Zn", "1a", 0, 0, 0], ["Al", "1d", "1/3", "2/3", 0.5], ["C", "2i", "2/3", "1/3", 0.2488]], "relaxed_in": "r²SCAN", "starting_structure": "a calculated one from the Open Quantum Materials Database"}, "ground_state": {"method": "r²SCAN", "program": "our DFT code", "energy_above_hull_meV_per_atom": 33, "magnetic_order": "none"}, "notes_on_the_results": {"notes": ["Within 1.5 eV of the Fermi level the density of states, per eV and atom and averaged over about 0.1 eV, is highest (1.02) at −0.80 eV. It stays above half of that from −1.33 to −0.03 eV. Within 1.5 eV of the Fermi level it is lowest (0.34) at +0.30 eV."]}, "run_times": {"this_property": ["Our DFT code, r²SCAN single point with density of states (8 atoms, 507 k-points, 3,125-point k-mesh for the density of states): 40 s on 4 vCPUs (AMD EPYC)."]}}